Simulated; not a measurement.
{"formula": "K2ZrGe2O7", "space_group": "C2/c", "property": "dielectric response", "method": {"name": "r²SCAN perturbation theory, at 0 K", "program": "dft", "known_error": "In our tests against measurements, in r²SCAN, electronic permittivities under 5, in transition metals' compounds, were typically 10% off (4 crystals), and static ones under 20 were 4% off (85, mostly measured at room temperature)."}, "notes": ["The indices and the reflectance, at normal incidence, hold well below the gap and above the vibrations, and the polarisability is by Clausius and Mossotti's relation. A single permittivity is a mean over directions, and the single index and the reflectance follow from the mean electronic permittivity. The principal indices are listed lowest first, and the birefringence is their spread.", "Tensors have x along a and y in the plane of a and b, and a Born tensor is that of the atom at its site's listed position, with a row for each direction of the field. An element's sites are numbered in the structure's order.", "The listed frequencies are harmonic, at Γ and transverse, with each degenerate set given once. Stability away from Γ wasn't calculated.", "The remaining notes are on the crystal's structure and ground state.", "The gap in r²SCAN is typically 20 to 30% too narrow, by our tests."], "values": {"static_permittivity": 12.1, "electronic_permittivity": 3.21, "ionic_permittivity": 8.88, "refractive_index": 1.79, "principal_refractive_indices": [1.744, 1.813, 1.818], "birefringence": 0.074, "reflectance_below_the_gap": 0.08, "electronic_polarisability_Å3_per_formula_unit": 17.6, "static_permittivity_tensor": [[12.5, 0, 0.9], [0, 10.4, 0], [0.9, 0, 13.3]], "electronic_permittivity_tensor": [[3.29, 0, 0], [0, 3.3, 0], [0, 0, 3.04]], "born_charges_e": [{"site": "K", "mean": 1.2, "tensor": [[1.16, -0.02, -0.03], [0, 1.19, 0.03], [-0.04, 0.01, 1.25]]}, {"site": "Zr", "mean": 5.5, "tensor": [[5.93, 0.02, -0.33], [0.39, 5.97, -0.9], [0.14, 0.54, 4.59]]}, {"site": "Ge", "mean": 3.52, "tensor": [[3.61, -0.14, 0.14], [0.04, 3.53, -0.42], [-0.07, 0.46, 3.42]]}, {"site": "O1", "mean": -1.98, "tensor": [[-1.33, 0, 0.07], [0, -1.48, 0], [0.15, 0, -3.13]]}, {"site": "O2", "mean": -2.11, "tensor": [[-1.88, 0.74, -0.49], [0.72, -2.49, 0.7], [-0.38, 0.58, -1.97]]}, {"site": "O3", "mean": -2.18, "tensor": [[-3.26, 0.15, 0.95], [0.09, -1.49, -0.13], [0.83, -0.12, -1.79]]}, {"site": "O4", "mean": -2.19, "tensor": [[-1.93, 1.02, -0.44], [0.98, -2.98, 0.68], [-0.48, 0.79, -1.64]]}], "infrared_active_frequencies_cm-1": [52, 60, 89, 99, 119, 125, 131, 138, 155, 164, 186, 199, 215, 224, 241, 243, 250, 260, 274, 277, 293, 302, 306, 311, 385, 398, 418, 489, 533, 713, 714, 741, 757, 760, 858, 866], "permittivity_that_each_adds": [0.01, 0.46, 1.58, 0.08, 0.65, 0.01, 0.01, 0.25, 0.25, 0.0, 0.03, 0.06, 0.05, 0.09, 0.77, 0.89, 0.31, 0.54, 0.77, 0.02, 0.11, 0.17, 0.24, 0.01, 0.15, 0.27, 0.09, 0.04, 0.06, 0.3, 0.06, 0.22, 0.1, 0.22, 0.03, 0.0], "other_optical_frequencies_cm-1": [80, 81, 85, 104, 105, 123, 124, 134, 136, 162, 163, 198, 202, 249, 254, 293, 309, 324, 342, 350, 357, 383, 401, 444, 457, 532, 741, 742, 776, 778, 844, 883, 884], "highest_polar_longitudinal_frequency_cm-1": 901}, "structure": {"cell": {"a": 9.992, "b": 5.56, "c": 12.964, "beta": 105.21}, "sites": [["K", "8f", 0.1502, 0.2088, 0.6795], ["Zr", "4c", 0.25, 0.25, 0], ["Ge", "8f", 0.0363, 0.2811, 0.3781], ["O", "4e", 0, 0.1391, 0.25], ["O", "8f", 0.1221, 0.4488, 0.8716], ["O", "8f", 0.1268, 0.3404, 0.1022], ["O", "8f", 0.1319, 0.0599, 0.4587]], "relaxed_in": "r²SCAN", "starting_structure": "a measured one from the Crystallography Open Database"}, "ground_state": {"method": "r²SCAN", "program": "dft", "energy_above_hull_meV_per_atom": 0, "magnetic_order": "none"}, "notes_on_the_results": {"notes": ["Of the 8.88 that the ions add to the mean permittivity, 1.58 comes from the vibration at 89 cm⁻¹ (kinetic energy 75% K and 12% Ge), 0.89 from that at 243 cm⁻¹ (57% Zr and 37% O) and 0.77 from that at 241 cm⁻¹ (50% Zr, 26% O and 21% Ge). The lowest vibration that adds 0.1 or more is at 60 cm⁻¹ (31% O, 29% Ge, 27% Zr and 13% K), and adds 0.46. The polar vibrations' mean frequency, weighted by what each adds and taken over inverse squares, is 137 cm⁻¹.", "The lowest optical vibration's kinetic energy is 32% O, 31% Ge and 28% Zr, and the highest one's 99% O.", "The structure's symmetry forbids piezoelectricity."]}, "run_times": {"this_property": ["r²SCAN DFPT Γ-point phonons, permittivity and Born charges with their ground state (24 atoms, 32 k-points, further k-points of its own for the field's response): 41 s on 16 vCPUs (AMD EPYC)."]}}